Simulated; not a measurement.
{"formula": "Ni31Si12", "space_group": "P321", "property": "relaxed structure and ground state", "method": {"name": "optB86b-vdW", "program": "VASP 6.6.1", "in_general": "The crystal is relaxed with density functional theory in VASP, a plane-wave PAW code, using optB86b-vdW, a nonlocal van der Waals functional, with spin. DFT starts from a learned potential's guess (PET-MAD or PET-OMat) where that lies near the starting structure, and from the starting structure too where the guess goes far. A few collinear magnetic orders are tried wherever a moment survives, and the relaxation keeps the starting symmetry unless such an order lowers it. All this is at 0 K, for perfectly ordered crystals, without zero-point energy, spin–orbit coupling or a Hubbard U. VASP gives the energies, forces and stresses, and our own optimiser moves the atoms and the cell, with the stress corrected for the finite cutoff."}, "structure": {"cell": {"a": 6.638, "c": 12.22}, "sites": [["Ni", "1a", 0, 0, 0], ["Ni", "2c", 0, 0, 0.4028], ["Ni", "2d", "1/3", "2/3", 0.0669], ["Ni", "2d", "1/3", "2/3", 0.5723], ["Ni", "6g", 0.0343, 0.3578, 0.195], ["Ni", "6g", 0.0376, 0.7025, 0.6976], ["Ni", "6g", 0.0608, 0.6923, 0.9034], ["Ni", "6g", 0.0772, 0.4103, 0.4043], ["Si", "2c", 0, 0, 0.2071], ["Si", "2d", "1/3", "2/3", 0.2743], ["Si", "2d", "1/3", "2/3", 0.7756], ["Si", "3e", 0.3512, 0, 0], ["Si", "3f", 0.6814, 0, 0.5]], "relaxed_in": "optB86b-vdW", "starting_structure": "a measured one from the Crystallography Open Database", "before_relaxation": {"space_group": "P321", "cell": {"a": 6.671, "c": 12.288}, "sites": [["Ni", "1a", 0, 0, 0], ["Ni", "2c", 0, 0, 0.4049], ["Ni", "2d", "1/3", "2/3", 0.0667], ["Ni", "2d", "1/3", "2/3", 0.5717], ["Ni", "6g", 0.034, 0.358, 0.1935], ["Ni", "6g", 0.038, 0.702, 0.6983], ["Ni", "6g", 0.064, 0.691, 0.9046], ["Ni", "6g", 0.079, 0.413, 0.4036], ["Si", "2c", 0, 0, 0.213], ["Si", "2d", "1/3", "2/3", 0.274], ["Si", "2d", "1/3", "2/3", 0.775], ["Si", "3e", 0.349, 0, 0], ["Si", "3f", 0.682, 0, 0.5]]}}, "values": {"volume_Å3_per_atom": 10.85, "density_g_per_cm3": 7.68, "formation_energy_eV_per_atom": -0.482, "band_gap_eV": 0.0, "magnetic_order": "none"}, "measured": ["Measured at an unlisted temperature: a = 6.671 Å and c = 12.288 Å (Frank and Schubert, Acta Crystallographica B 27, 916, 1971; COD 2106046). The relaxed volume is 1.5% smaller. In the measured cell, the relaxed fractional coordinates put every atom within 0.08 Å of its measured place."], "notes_on_the_results": {"notes": ["Relaxed Ni₃₁Si₁₂: space group P321, 43 atoms in the primitive cell, 10.85 Å³ per atom, 7.68 g/cm³", "Neighbours: Ni1 has 5 Si (3 at 2.33 and 2 at 2.53 Å) and 6 Ni at 2.56 Å. Ni2 has 7 Ni (1 at 2.38, 3 at 2.44 and 3 at 2.51 Å) and 4 Si (1 at 2.39 and 3 at 2.43 Å). Ni3 has 4 Si (3 at 2.31 and 1 at 2.53 Å) and 9 Ni (3 at 2.53, 3 at 2.55 and 3 at 2.76 Å). Ni4 has 4 Si (3 at 2.43 and 1 at 2.48 Å) and 9 Ni (3 at 2.53, 3 at 2.59 and 3 at 2.67 Å). Ni5 has 4 Si (1 at 2.24, 1 at 2.27 and 2 at 2.39 Å) and 8 Ni at 2.45 to 2.69 Å [anticuboctahedron]. Ni6 has 4 Si at 2.30 to 2.48 Å and 9 Ni at 2.44 to 2.78 Å. Ni7 has 5 Si at 2.31 to 2.86 Å and 8 Ni at 2.45 to 2.76 Å. Ni8 has 3 Si (1 at 2.30, 1 at 2.33 and 1 at 2.41 Å) and 8 Ni at 2.50 to 2.78 Å. Si1 has 11 Ni at 2.27 to 2.64 Å. Si2 has 10 Ni at 2.24 to 2.53 Å. Si3 and Si5 have 10 Ni at 2.30 to 2.48 Å. Si4 has 11 Ni (9 at 2.31 to 2.40 and 2 at 2.86 Å). The shortest Si–Si distance is 3.44 Å.", "Formation energy: −0.482 eV per atom, from ferromagnetic fcc Ni (space group Fm-3m) and Si (space group Fd-3m).", "Magnetism: no moments. No lower state came from starting with parallel spins.", "Band gap (optB86b-vdW): none, so it is a metal. The density of states at the Fermi level, averaged over about 0.1 eV, is 0.60 per eV per atom."]}, "run_times": {"this_calculation": ["The learned potential PET-OMat, first guess at the structure, which DFT may not use (43 atoms): 7 s on 4 vCPUs (AMD EPYC).", "VASP, optB86b-vdW single point, 4 runs (43 atoms): from 4.8 min (75 k-points, light settings) to 15 min (144 k-points) on 32 vCPUs, summing to 42 min.", "The learned potential PET-OMat, finite-difference Hessian to precondition DFT's relaxation (43 atoms): 12 s on 4 vCPUs (AMD EPYC).", "VASP, optB86b-vdW relaxation (43 atoms, 75 k-points, 6 steps): 55 min on 32 vCPUs (AMD EPYC).", "VASP, optB86b-vdW single point with band energies (43 atoms, 144 k-points, bands at 38 k-points): 40 min on 32 vCPUs (AMD EPYC).", "Together these used 73 vCPU-hours."]}}